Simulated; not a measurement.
{"series": "Ru(EtCp)2* → Ru(cyclo[C(CHCH3)CHCHCHCH])(EtCp)* + H* (EtCp is ethylcyclopentadienyl, C7H9) on Ru(0001)", "what_changes": "the layer that covers the face", "about": "These values are gathered from the members' own records, and the series may have further members that aren't given here. A pair of members is compared in the methods that have both. The methods disagree on it if two put it in opposite orders, each by more than any stated margin, and it's otherwise too close to tell if one is within that margin. Signs are counted likewise. A percentage is null where the mean size is within the margin. Agreement between methods doesn't show that they're right.", "quantities": [{"quantity": "the top above the free molecule, in eV", "methods_and_checks": ["Plane-wave PAW DFT. rev-vdW-DF2 made the structures and vibrations, from starts that learned potentials proposed, and r²SCAN+rVV10, optB88-vdW and RPBE are single points on those structures. optB88-vdW is close kin to rev-vdW-DF2, so their agreement shows little. RPBE has no dispersion, so it binds large fragments too weakly, to the slab and to each other. A star marks what is adsorbed. Energies are electronic, with no zero-point energy unless they say so. PET-MAD ran with D3 dispersion. A covered cell keeps its whole layer, and no barrier to getting through that is counted. Against 15 barriers of small molecules on Ru, Rh, Ir and NiAl, derived from measurements (three are those of functionals that match molecular beams, one of them RPBE), the mean absolute error was 0.41 eV (46% of the mean size) in rev-vdW-DF2, 0.50 (55%) in r²SCAN+rVV10, 0.35 (39%) in optB88-vdW and 0.16 (18%) in RPBE. On average rev-vdW-DF2 put the 7 from the gas 0.56 eV (77%) too low, the 5 splittings on the surface 0.29 eV (31%) too low and the 3 recombinations 0.28 eV (22%) too high. In rev-vdW-DF2, 29 differences between them of over 0.2 eV (0.87 on average) were 58% off, and 86% had the right sign. So rev-vdW-DF2 missed our pass mark (0.2 eV and 25%, with differences under 50% off and 85% right in sign). RPBE met it. Trends between faces are barely tested. No measured case had a halogen, a precursor or a large ligand, or was on Mo or a silicide. That check is of clean faces. Among spectators only two values were checked, water's binding among O on Ru and CO's barrier to burning among O on Rh (with 0.44 of a layer, against the measured 0.5), and the mean absolute error was 0.18 eV (20% of the mean size) in rev-vdW-DF2, 0.33 (37%) in r²SCAN+rVV10, 0.18 (21%) in optB88-vdW and 0.27 (30%) in RPBE. These are too few for a pass."], "members": [{"member": "none", "rev-vdW-DF2": -1.06, "r²SCAN+rVV10": -1.46, "optB88-vdW": -0.93, "RPBE": 1.27}, {"member": "(EtCp)*, 1 in the cell, or 0.6 a nm² (EtCp is ethylcyclopentadienyl, C7H9)", "note": "Its own record lists doubts.", "rev-vdW-DF2": -0.79, "r²SCAN+rVV10": -1.15, "optB88-vdW": -0.74, "RPBE": 1.62}, {"member": "(EtCp)*, 2 in the cell, or 1.3 a nm² (EtCp is ethylcyclopentadienyl, C7H9)", "note": "Its own record lists doubts.", "rev-vdW-DF2": -0.58, "r²SCAN+rVV10": -0.92, "optB88-vdW": -0.59, "RPBE": 2.05}, {"member": "CO*, 6 in the cell, or 3.8 a nm²", "note": "Its own record lists doubts.", "rev-vdW-DF2": -1.35, "r²SCAN+rVV10": -1.76, "optB88-vdW": -1.3, "RPBE": 1.36}, {"member": "NH*, 6 in the cell, or 3.8 a nm²", "note": "Its own record lists doubts.", "rev-vdW-DF2": -0.35, "r²SCAN+rVV10": -0.71, "optB88-vdW": -0.27, "RPBE": 2.04}, {"member": "H*, 8 in the cell, or 5.0 a nm²", "note": "Its own record lists doubts.", "rev-vdW-DF2": -0.95, "r²SCAN+rVV10": -1.34, "optB88-vdW": -0.84, "RPBE": 1.41}, {"member": "O*, 8 in the cell, or 5.0 a nm²", "note": "Its own record lists doubts.", "rev-vdW-DF2": -0.78, "r²SCAN+rVV10": -1.11, "optB88-vdW": -0.67, "RPBE": 1.65}, {"member": "CO*, 12 in the cell, or 7.5 a nm²", "note": "Its own record lists doubts.", "rev-vdW-DF2": -1.45, "r²SCAN+rVV10": -1.77, "optB88-vdW": -1.2, "RPBE": 2.44}, {"member": "NH*, 12 in the cell, or 7.5 a nm²", "note": "Its own record lists doubts. ", "rev-vdW-DF2": 0.08, "r²SCAN+rVV10": -0.35, "optB88-vdW": 0.03, "RPBE": 2.42}, {"member": "O*, 12 in the cell, or 7.5 a nm²", "note": "Its own record lists doubts.", "rev-vdW-DF2": -0.43, "r²SCAN+rVV10": -0.7, "optB88-vdW": -0.52, "RPBE": 1.76}, {"member": "H*, 16 in the cell, or 10.1 a nm²", "note": "Its own record lists doubts.", "rev-vdW-DF2": -0.74, "r²SCAN+rVV10": -1.14, "optB88-vdW": -0.66, "RPBE": 1.64}], "agreement": {"margin": 0.05, "all methods but RPBE": {"on_each_member's_sign": {"agree": 10, "disagree": 1}, "on_each_pair's_order": {"agree": 50, "disagree": 1, "too_close_to_tell": 4}}, "all methods": {"on_each_member's_sign": {"agree": 0, "disagree": 11}, "on_each_pair's_order": {"agree": 37, "disagree": 11, "too_close_to_tell": 7}}, "r²SCAN+rVV10 against rev-vdW-DF2": {"on_each_member's_sign": {"agree": 10, "disagree": 1}, "on_each_pair's_order": {"agree": 50, "disagree": 0, "too_close_to_tell": 5}, "mean_difference": -0.365, "mean_absolute_difference_as_percent_of_the_mean_size": 46.8, "mean_absolute_difference_in_changes_between_members_as_percent_of_their_mean_size": 10.6}, "optB88-vdW against rev-vdW-DF2": {"on_each_member's_sign": {"agree": 10, "disagree": 0, "too_close_to_tell": 1}, "on_each_pair's_order": {"agree": 51, "disagree": 1, "too_close_to_tell": 3}, "mean_difference": 0.0645, "mean_absolute_difference_as_percent_of_the_mean_size": 11.8, "mean_absolute_difference_in_changes_between_members_as_percent_of_their_mean_size": 20.4}, "RPBE against rev-vdW-DF2": {"on_each_member's_sign": {"agree": 1, "disagree": 10}, "on_each_pair's_order": {"agree": 38, "disagree": 11, "too_close_to_tell": 6}, "mean_difference": 2.55, "mean_absolute_difference_as_percent_of_the_mean_size": 327.8, "mean_absolute_difference_in_changes_between_members_as_percent_of_their_mean_size": 77.2}}}]}